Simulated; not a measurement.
{"formula": "YFe3(BO3)4", "space_group": "P3_121", "property": "electric field gradients and quadrupole couplings", "method": {"name": "r²SCAN+U (U = 2.5 eV on Fe)", "program": "dft", "known_error": "In our tests on 74 crystals, none a known magnet or with a U, 83 quadrupole couplings lay typically 10% from the measured ones, but small ones can be far off, and in four salts with nearly degenerate d orbitals Fe's Mössbauer splittings were mostly 1.6 to 3 times too large."}, "notes": ["The gradients are for atoms at rest. Vzz is the tensor's principal value of largest size. A coupling is the size of eQVzz/h, for the isotope's tabulated quadrupole moment Q (Stone, IAEA, INDC(NDS)-0833, 2021). A site's number counts its element's sites in the structure's order.", "The gradients are those of the magnetic state, whose order, uneven filling of the orbitals or slight distortion can give a site a gradient or an asymmetry that the structure's symmetry forbids. Where it makes a site's atoms differ, the largest is given. An NQR line leaves out the hyperfine field of that order, which would split it.", "The remaining notes are on the crystal's structure and ground state.", "In our tests on oxides, the gap in r²SCAN with a U missed measured ones by 0.5 eV on average, and was about as often too wide as too narrow.", "r²SCAN+U can choose the wrong magnetic order, or give one to a crystal that really has none."], "caution": "Some of these results are doubtful; see the notes after them.", "structure": {"cell": {"a": 9.53, "c": 7.573}, "sites": [["Y", "3a", 0.3358, 0, "1/3"], ["Fe", "3a", 0.8834, 0, "1/3"], ["Fe", "6c", 0.2105, 0.6631, 0.9868], ["B", "3b", 0.3317, 0, "5/6"], ["B", "3b", 0.7787, 0, "5/6"], ["B", "6c", 0.1274, 0.6778, 0.4827], ["O", "3b", 0.1877, 0, "5/6"], ["O", "3b", 0.9224, 0, "5/6"], ["O", "6c", 0.0051, 0.5311, 0.853], ["O", "6c", 0.1232, 0.8177, 0.5108], ["O", "6c", 0.1452, 0.4747, 0.1561], ["O", "6c", 0.1473, 0.7856, 0.147], ["O", "6c", 0.2797, 0.6991, 0.4541]], "relaxed_in": "r²SCAN+U (U = 2.5 eV on Fe)", "starting_structure": "a calculated one from the Alexandria database"}, "values": {"sites": {"Y": {"Vzz_1e21_V_per_m2": -3.83, "asymmetry": 0.52}, "Fe1": {"Vzz_1e21_V_per_m2": -1.97, "asymmetry": 0.81}, "Fe2": {"Vzz_1e21_V_per_m2": -1.29, "asymmetry": 0.79}, "B1": {"Vzz_1e21_V_per_m2": 2.84, "asymmetry": 0.01, "Vzz_axis": "along c", "isotope": "11B", "quadrupole_coupling_size_MHz": 2.79, "highest_NQR_line_MHz": 1.39}, "B2": {"Vzz_1e21_V_per_m2": 2.75, "asymmetry": 0.0, "Vzz_axis": "at 90° to its shortest bond (to O)", "isotope": "11B", "quadrupole_coupling_size_MHz": 2.7, "highest_NQR_line_MHz": 1.35}, "B3": {"Vzz_1e21_V_per_m2": 2.77, "asymmetry": 0.07, "Vzz_axis": "at 88° to its shortest bond (to O)", "isotope": "11B", "quadrupole_coupling_size_MHz": 2.72, "highest_NQR_line_MHz": 1.36}, "O1": {"Vzz_1e21_V_per_m2": -7.12, "asymmetry": 0.51, "isotope": "17O", "quadrupole_coupling_size_MHz": 4.41, "highest_NQR_line_MHz": 1.26}, "O2": {"Vzz_1e21_V_per_m2": -6.09, "asymmetry": 0.68, "isotope": "17O", "quadrupole_coupling_size_MHz": 3.77, "highest_NQR_line_MHz": 1.05}, "O3": {"Vzz_1e21_V_per_m2": -6.74, "asymmetry": 0.66, "isotope": "17O", "quadrupole_coupling_size_MHz": 4.17, "highest_NQR_line_MHz": 1.17}, "O4": {"Vzz_1e21_V_per_m2": 5.62, "asymmetry": 0.96, "isotope": "17O", "quadrupole_coupling_size_MHz": 3.48, "highest_NQR_line_MHz": 0.926}, "O5": {"Vzz_1e21_V_per_m2": -7.35, "asymmetry": 0.46, "isotope": "17O", "quadrupole_coupling_size_MHz": 4.55, "highest_NQR_line_MHz": 1.31}, "O6": {"Vzz_1e21_V_per_m2": -6.68, "asymmetry": 0.79, "isotope": "17O", "quadrupole_coupling_size_MHz": 4.14, "highest_NQR_line_MHz": 1.13}, "O7": {"Vzz_1e21_V_per_m2": -4.91, "asymmetry": 0.78, "isotope": "17O", "quadrupole_coupling_size_MHz": 3.04, "highest_NQR_line_MHz": 0.834}}}, "ground_state": {"method": "r²SCAN+U", "program": "dft", "energy_above_hull_meV_per_atom": 15, "magnetic_order": "antiferromagnetic"}, "notes_on_the_results": {"notes": ["By Löwdin's projections, B1's p orbital along the axis of Vzz holds 0.51 electrons, and the two across it 0.63 each on average; B2's p orbital along the axis of Vzz holds 0.52 electrons, and the two across it 0.64 each on average; B3's p orbital along the axis of Vzz holds 0.52 electrons, and the two across it 0.64 each on average. These counts move charge from anions to cations, so they compare only between sites with like neighbours, and to about 0.03 electron. In our tests an imbalance of under 0.2 electron followed the gradient poorly.", "Where the asymmetry is near 1, Vzz's sign and axis say little."]}, "run_times": {"this_property": ["r²SCAN+U single point with electric field gradients (120 atoms, 36 k-points, spin-polarised): 3.0 min on 16 vCPUs (AMD EPYC).", "r²SCAN+U single point (120 atoms, 36 k-points, spin-polarised): 3.7 min on 16 vCPUs (AMD EPYC).", "Together these used 1.8 vCPU-hours."]}}